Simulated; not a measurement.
{"formula": "MnMoO4", "space_group": "I-4", "property": "effective masses", "method": {"name": "r²SCAN+U+rVV10 without spin–orbit coupling or phonons, as the bare bands' conductivity masses, averaged over each edge's carriers at 300 K", "program": "The DFT code and BoltzTraP2 26.3.1"}, "notes": ["A carrier's mass is the harmonic mean over directions.", "The distance to the next band is the least at one k-point, among the states within 0.1 eV of the edge.", "The masses are averaged over magnetic domains.", "The moments are held in their order, which a real crystal may have lost at 300 K. Another order, even of nearly the same energy, can halve or double a heavy mass.", "These masses can depend strongly on the U, and with the same U two codes differed by a quarter in one of our tests. Real carriers in such a crystal may hop as small polarons, which are left out.", "The remaining notes are on the crystal's structure and ground state.", "In our tests on oxides of divalent Mn or Ni, the gap in r²SCAN with a U was mostly too narrow, by up to 1.8 eV.", "r²SCAN+U+rVV10 can choose the wrong magnetic order, or give one to a crystal that really has none."], "caution": "Some of these results are doubtful; see the notes after them.", "values": {"electron_mass_mₑ": 3.8, "electron_masses_by_direction_mₑ": {"in the ab plane": 4.8, "along c": 2.7}, "electron_density_of_states_mass_mₑ": 4.2, "effective_density_of_conduction_states_at_300_K_per_cm3": 2.2e+20, "distance_to_the_next_conduction_band_of_its_spin_eV": 0.0, "hole_mass_mₑ": 4.1, "hole_masses_by_direction_mₑ": {"in the ab plane": 5.4, "along c": 2.7}, "hole_density_of_states_mass_mₑ": 4.8, "effective_density_of_valence_states_at_300_K_per_cm3": 2.7e+20, "distance_to_the_next_valence_band_of_its_spin_eV": 0.05}, "structure": {"cell": {"a": 6.145, "c": 8.688}, "sites": [["Mn", "2a", 0, 0, 0], ["Mo", "2c", 0, 0.5, 0.25], ["O", "8g", 0.0057, 0.2657, 0.1328]], "relaxed_in": "r²SCAN+U+rVV10 (U = 1.7 eV on Mn and 2.7 eV on Mo)", "starting_structure": "a calculated one from the Alexandria database"}, "ground_state": {"method": "r²SCAN+U+rVV10", "program": "dft", "energy_above_hull_meV_per_atom": 168, "magnetic_order": "antiferromagnetic"}, "notes_on_the_results": {"notes": ["The magnetic cell is twice as large as the crystal's primitive cell. That folds the bands, so the next band can be the same one, brought from another wavevector.", "The remaining notes are on the crystal's structure and ground state.", "The crystal's structure is within 0.1 Å of space group F-43m.", "The crystal lies 168 meV per atom above another structure of this formula, one from the Materials Project in space group P2/c.", "Another structure of this formula, a measured one (COD 1527061) in space group C2/m, lies 120 meV per atom below the crystal."], "on_the_method": {"known_error": "We have no test on magnets or on bands as narrow as its electrons' and holes', whose masses depend strongly on the functional and the U, and whose real carriers often hop as small polarons."}}, "run_times": {"this_property": ["r²SCAN+U+rVV10 single point with band energies, 5 runs (12 atoms, 108 k-points, spin-polarised): from 24 s (bands at 48 k-points) to 54 s (bands at 320 k-points) on 16 vCPUs (AMD EPYC), summing to 3.7 min.", "BoltzTraP2, band interpolation and Boltzmann transport (12 atoms, 14 bands, 569 irreducible k-points): 10 s on 4 vCPUs (Intel Xeon).", "Together these used 60 vCPU-minutes."]}}